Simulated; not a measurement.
{"formula": "AgBS2", "space_group": "R3c", "property": "surface energy and band edges", "of": {"face": "(1 1 -2 0)", "termination": "Ag, with AgS at 0.56 Å beneath it as cut"}, "method": {"name": "r²SCAN on a slab, with HSE06 for the band edges that are marked so", "program": "dft", "known_error": "In our tests on ten faces, ionisation energies were on average 0.4 eV off in HSE06 and 0.8 in r²SCAN, and up to 1.1 and 1.7 too low (MgO), and seven faces' affinities 0.3 and 0.4 eV off on average, and up to 0.9 and 1.2; the surface energy is untested."}, "notes": ["The cut isn't flat, but goes round some atoms.", "The cut breaks 6.1 Ag–S (2.54 Å) bonds per nm², besides 6.1 Ag–S (3.17 Å) contacts, for the two new faces together.", "The slab is bare and stoichiometric. A learned potential (PET-OMat) chose its cut and starting positions, from which r²SCAN relaxed it, with its middle held. A reconstruction may have been missed.", "The remaining notes are on the crystal's structure and ground state.", "r²SCAN puts Cu's and Ag's filled d levels too high, so such a compound's gap is typically 0.6 to 1.1 eV too narrow, and can close."], "caution": "The crystal's structure or ground state is in some doubt; see the notes after the results.", "structure": {"cell": {"a": 15.517, "c": 7.322}, "sites": [["Ag", "18b", 0.0131, 0.4686, 0], ["B", "18b", 0.021, 0.1208, 0.6265], ["S", "18b", 0.0429, 0.2461, 0.6417], ["S", "18b", 0.131, 0.0229, 0.1217]], "relaxed_in": "r²SCAN", "starting_structure": "a guess, made by putting other elements into another crystal's structure, and relaxing or resizing it with learned potentials", "slab": {"atoms": 72, "thickness_A": 23.3, "surface_cell": {"a": 7.32, "b": 9.29, "gamma": 74.8}}}, "values": {"surface_energy_J_per_m2": 0.26, "ionisation_energy_eV": 5.28, "electron_affinity_eV": 2.96, "ionisation_energy_hse06_eV": 5.68, "electron_affinity_hse06_eV": 2.65, "gap_at_face_eV": 2.32, "tensile_surface_stress_averaged_over_directions_N_per_m": -0.1, "outer_atoms_move_out_from_slab_middle_A": {"Ag": -0.75}}, "ground_state": {"method": "r²SCAN", "program": "dft", "energy_above_hull_meV_per_atom": 0, "magnetic_order": "none"}, "notes_on_the_results": {"notes": ["The remaining notes are on the crystal's structure and ground state.", "Only estimates put some other structures of this formula higher, so one may still be lower. They rest partly on stored DFT results in the DFT code's r²SCAN+rVV10, shifted by a fit to the scale of the DFT code's r²SCAN, and partly on a structure that a learned potential relaxed, and DFT didn't."]}, "run_times": {"this_property": ["The learned potential PET-OMat, first guess at the structure, which DFT may not use (24 atoms): 12 s on 4 vCPUs (Intel Xeon).", "The learned potential PET-OMat, screening and relaxations of candidate slabs, 5 runs (at most 128 atoms): from 1.8 min (1 face) to 5.5 min (13 faces) on 16 vCPUs (AMD EPYC), summing to 15 min.", "r²SCAN single point, 13 runs: from 13 s (24 atoms, 42 k-points) to 5.0 min (120 atoms, 24 k-points, cell with vacuum) on 16 vCPUs (AMD EPYC), summing to 18 min.", "r²SCAN single point, 4 runs: from 19 s (24 atoms, 40 k-points) to 33 s (24 atoms, 36 k-points) on 4 vCPUs (AMD EPYC), summing to 1.8 min.", "r²SCAN relaxation in a fixed cell, 2 runs (6 k-points, cell with vacuum): 39 s (48 atoms, 8 steps) and 47 s (72 atoms, 6 steps) on 16 vCPUs (AMD EPYC).", "r²SCAN single point with band energies (72 atoms, 9 k-points, bands at 17 k-points, cell with vacuum): 79 s on 16 vCPUs (AMD EPYC).", "r²SCAN single point with band energies, 2 runs (24 atoms, bands at 1 k-point): 14 s (3×3×3 k-mesh) and 16 s (28 k-points) on 4 vCPUs (AMD EPYC).", "HSE06 single point with band energies (24 atoms, 28 k-points, bands at 2 k-points): 63 s on 16 vCPUs (AMD EPYC).", "HSE06 single point (48 atoms, 4 k-points, cell with vacuum): 63 s on 16 vCPUs (AMD EPYC).", "Together these used 10 vCPU-hours.", "These runs were for 6 cuts of its faces together."]}}